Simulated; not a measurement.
{"formula": "NaSCN", "space_group": "Pnma", "property": "dielectric response", "method": {"name": "r²SCAN perturbation theory, at 0 K", "program": "dft", "known_error": "In our tests against measurements, in r²SCAN, electronic permittivities of main-group and closed-shell compounds were typically 4% too high (65 crystals), and static ones under 20 were 4% off (85, mostly measured at room temperature)."}, "notes": ["The indices and the reflectance, at normal incidence, hold well below the gap and above the vibrations, and the polarisability is by Clausius and Mossotti's relation. A single permittivity is a mean over directions, and the single index and the reflectance follow from the mean electronic permittivity. The principal indices are listed lowest first, and the birefringence is their spread.", "Tensors have x along a and y in the plane of a and b, and a Born tensor is that of the atom at its site's listed position, with a row for each direction of the field.", "The listed frequencies are harmonic, at Γ and transverse, with each degenerate set given once. Stability away from Γ wasn't calculated.", "The remaining notes are on the crystal's structure and ground state.", "The gap in r²SCAN is typically 20 to 30% too narrow, by our tests."], "caution": "The crystal's structure or ground state is in some doubt; see the notes after the results.", "structure": {"cell": {"a": 13.343, "b": 4.019, "c": 5.614}, "sites": [["Na", "4c", 0.1047, 0.25, 0.0597], ["C", "4c", 0.3844, 0.25, 0.1244], ["N", "4c", 0.4338, 0.25, 0.2985], ["S", "4c", 0.3145, 0.25, 0.8867]], "relaxed_in": "r²SCAN", "starting_structure": "a measured one from the Crystallography Open Database"}, "values": {"static_permittivity": 4.74, "electronic_permittivity": 2.66, "ionic_permittivity": 2.08, "refractive_index": 1.63, "principal_refractive_indices": [1.51, 1.621, 1.756], "birefringence": 0.245, "reflectance_below_the_gap": 0.058, "electronic_polarisability_Å3_per_formula_unit": 6.41, "static_permittivity_tensor": [[4.18, 0, 0], [0, 4.04, 0], [0, 0, 6.01]], "electronic_permittivity_tensor": [[2.63, 0, 0], [0, 2.28, 0], [0, 0, 3.08]], "born_charges_e": [{"site": "Na", "mean": 1.18, "tensor": [[1.16, 0, -0.21], [0, 1.07, 0], [0.23, 0, 1.32]]}, {"site": "C", "mean": 0.74, "tensor": [[0.8, 0, 1.13], [0, -0.13, 0], [1.11, 0, 1.55]]}, {"site": "N", "mean": -1.2, "tensor": [[-1.22, 0, -0.77], [0, -0.59, 0], [-0.51, 0, -1.79]]}, {"site": "S", "mean": -0.73, "tensor": [[-0.74, 0, -0.42], [0, -0.35, 0], [-0.35, 0, -1.09]]}], "infrared_active_frequencies_cm-1": [67, 104, 107, 146, 161, 168, 169, 178, 200, 239, 492, 498, 499, 802, 805, 2107, 2112], "permittivity_that_each_adds": [0.0, 0.02, 0.0, 0.0, 0.04, 0.92, 0.58, 0.04, 0.41, 0.0, 0.0, 0.01, 0.01, 0.0, 0.0, 0.01, 0.03], "other_optical_frequencies_cm-1": [39, 53, 57, 59, 83, 98, 119, 122, 126, 131, 135, 145, 165, 166, 171, 173, 175, 207, 221, 490, 492, 494, 498, 502, 802, 805, 2101, 2112], "highest_polar_longitudinal_frequency_cm-1": 2139}, "ground_state": {"method": "r²SCAN", "program": "dft", "energy_above_hull_meV_per_atom": 60, "magnetic_order": "none"}, "notes_on_the_results": {"notes": ["Of the 2.08 that the ions add to the mean permittivity, 0.92 comes from the vibration at 168 cm⁻¹ (kinetic energy 66% Na and 15% N), 0.58 from that at 169 cm⁻¹ (63% Na, 23% N and 11% C) and 0.41 from that at 200 cm⁻¹ (49% Na, 30% N and 12% C). The polar vibrations' mean frequency, weighted by what each adds and taken over inverse squares, is 177 cm⁻¹.", "The lowest optical vibration's kinetic energy is 44% S, 31% Na, 14% N and 12% C, and the highest one's 61% C and 39% N.", "The structure's symmetry forbids piezoelectricity.", "The remaining notes are on the crystal's structure and ground state.", "Learned potentials relaxed some other structures of this formula and put them higher, and DFT didn't calculate them, so one may still be lower."]}, "run_times": {"this_property": ["r²SCAN DFPT Γ-point phonons, permittivity and Born charges with their ground state (16 atoms, 32 k-points, further k-points of its own for the field's response): 41 s on 4 vCPUs (Intel Xeon 6975P-C)."]}}